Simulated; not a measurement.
{"material": "amorphous Zn₀.₉Hf₀.₁O₁.₁ on Ge", "family": "amorphous insulators on silicon, germanium and other cubic channels", "design": {"channel": "Ge", "host": "Zn", "guest": "Hf", "share": 0.1, "nitrogen": 0}, "what": "one cell of amorphous Zn₀.₉Hf₀.₁O₁.₁", "formula": "Hf6Zn58O70", "method": "Quenched from the melt with the learned potential PET-MAD, which also gave the vibrations, and relaxed with its cell in r²SCAN (our DFT code). The gap with vibrations is from one snapshot, so its difference from the gap at rest is noisy. A gap is at Γ. It passes over one filled level for every 20 anions, and up to as many empty ones that are spread over fewer than ten atoms. The optical permittivity is from r²SCAN in VASP.", "check_against_measurements": {"summary": "This method failed its check, against internal photoemission from one group on 12 channels and photoemission from seven groups on silicon. Between channels, a change in the insulator's conduction edge over the channel's valence edge was 0.68 eV off (root mean square), where 0.5 was allowed and predicting no change gives 0.70. A change of insulator was 0.69 eV off for electrons, against 0.64, and 0.87 for holes, against 0.92. Without silica, both were about twice as far off as predicting no change. Against internal photoemission, the conduction edges of insulators other than silica lay 0.5 eV too low on silicon, on average, and 0.5 eV too high on germanium. Barriers for holes were 0.7 eV too high on average, and Al₂O₃'s and HfO₂'s on silicon 0.9 to 2.3 eV too high. Nine of the alloy channels weren't compared, SiGe among them. The channel's gap, which the barrier for electrons subtracts, is unchecked, as are the density, the permittivity and the bonds.", "properties": {}}, "caveats": ["By our own rule, a cell is partly crystallised if its cations' strongest Bragg peak is over half a perfect crystal's. Glassy ones have 0.15 to 0.4 of it, and some lie between.", "The hybrid's gaps of these glasses can miss those of real films by about 2 eV either way. Silica's is 9.9 eV against a measured 8.9 (Afanas'ev and Stesmans, 2000)."], "quench_ps": 15.9, "partly_crystallised": false, "density_g_cm3": 6.023, "optical_permittivity_zz": 4.189, "gap_ev": {"r2scan": 1.714, "hse06": 2.912, "dielectric_dependent_pbe0": 3.526, "dielectric_dependent_pbe0_with_vibrations": 3.415}, "cations": {"Hf": {"anions_around": 5.833, "median_bond_angstrom": 2.071}, "Zn": {"anions_around": 4.017, "median_bond_angstrom": 1.982}}, "largest_force_left_ev_angstrom": 0.058, "structure_from_learned_potential": {"lattice_angstrom": [[11.817, 0.0, 0.0], [0.0, 11.817, 0.0], [0.0, 0.0, 11.817]], "sites_fractional": [["O", 0.4858, 0.4247, 0.1062], ["Zn", 0.817, 0.5877, 0.7613], ["O", 0.2507, 0.6837, 0.6907], ["O", 0.0963, 0.377, 0.5276], ["Zn", 0.4623, 0.8939, 0.4375], ["O", 0.6629, 0.08, 0.1443], ["Zn", 0.9918, 0.6868, 0.9725], ["Zn", 0.3, 0.6612, 0.3005], ["Zn", 0.1622, 0.3352, 0.2326], ["O", 0.2107, 0.8899, 0.1824], ["Zn", 0.095, 0.7656, 0.2065], ["O", 0.7897, 0.7199, 0.4071], ["O", 0.4055, 0.6913, 0.171], ["O", 0.0714, 0.8264, 0.3583], ["Zn", 0.003, 0.231, 0.0836], ["O", 0.458, 0.316, 0.3766], ["Zn", 0.7243, 0.6203, 0.0133], ["Zn", 0.1754, 0.3124, 0.6602], ["Zn", 0.0739, 0.2315, 0.4292], ["O", 0.882, 0.9066, 0.7758], ["Zn", 0.3001, 0.4406, 0.842], ["O", 0.7034, 0.3523, 0.2881], ["Hf", 0.5736, 0.8289, 0.6948], ["O", 0.6082, 0.271, 0.9321], ["Zn", 0.9292, 0.2259, 0.7414], ["O", 0.987, 0.0759, 0.1387], ["Zn", 0.5625, 0.5381, 0.8182], ["O", 0.6098, 0.5926, 0.2541], ["Zn", 0.6268, 0.0956, 0.8113], ["O", 0.3466, 0.5164, 0.3523], ["O", 0.9989, 0.8131, 0.083], ["O", 0.1518, 0.6156, 0.2157], ["Zn", 0.3399, 0.8323, 0.1025], ["Zn", 0.557, 0.1765, 0.0612], ["O", 0.9546, 0.599, 0.6601], ["Zn", 0.9549, 0.061, 0.3018], ["Zn", 0.0453, 0.414, 0.9006], ["Zn", 0.6278, 0.9583, 0.0178], ["Zn", 0.3748, 0.99, 0.905], ["O", 0.4231, 0.2046, 0.1445], ["Zn", 0.8505, 0.8602, 0.1346], ["Zn", 0.2596, 0.7133, 0.8635], ["O", 0.2719, 0.0435, 0.7868], ["Zn", 0.6836, 0.0276, 0.2948], ["Zn", 0.4358, 0.5689, 0.0552], ["Zn", 0.7831, 0.8198, 0.8717], ["O", 0.22, 0.2817, 0.3681], ["O", 0.6251, 0.8502, 0.8601], ["O", 0.0781, 0.0563, 0.4154], ["O", 0.8382, 0.9417, 0.2811], ["O", 0.5805, 0.8018, 0.5242], ["Zn", 0.6083, 0.2628, 0.3895], ["O", 0.0133, 0.3564, 0.1916], ["O", 0.4588, 0.053, 0.4919], ["O", 0.2478, 0.0541, 0.0191], ["Zn", 0.0968, 0.9667, 0.067], ["O", 0.8362, 0.2532, 0.0644], ["Zn", 0.3604, 0.3129, 0.0415], ["Zn", 0.8187, 0.0929, 0.0981], ["Zn", 0.3574, 0.1845, 0.4082], ["Zn", 0.8582, 0.3251, 0.2394], ["Zn", 0.6866, 0.6631, 0.5324], ["O", 0.565, 0.6213, 0.9635], ["Zn", 0.7732, 0.6364, 0.2674], ["O", 0.0948, 0.7327, 0.8518], ["O", 0.3302, 0.806, 0.383], ["O", 0.9086, 0.1279, 0.6082], ["O", 0.5959, 0.286, 0.5667], ["Zn", 0.2213, 0.8247, 0.6221], ["O", 0.8757, 0.5157, 0.2872], ["O", 0.9235, 0.217, 0.3546], ["O", 0.2635, 0.4054, 0.1352], ["Zn", 0.9033, 0.7802, 0.638], ["Zn", 0.2491, 0.4234, 0.4563], ["O", 0.5059, 0.671, 0.7292], ["O", 0.489, 0.1528, 0.7197], ["Zn", 0.4853, 0.4845, 0.4408], ["O", 0.9059, 0.363, 0.8298], ["Hf", 0.2098, 0.9328, 0.3705], ["O", 0.1527, 0.4511, 0.7711], ["Zn", 0.7122, 0.8688, 0.4463], ["O", 0.7964, 0.9494, 0.0015], ["O", 0.7066, 0.4637, 0.7804], ["O", 0.5192, 0.8561, 0.0846], ["O", 0.7318, 0.7405, 0.138], ["O", 0.6536, 0.9946, 0.6719], ["O", 0.0508, 0.0182, 0.9056], ["O", 0.8311, 0.376, 0.5377], ["Zn", 0.7673, 0.4576, 0.4041], ["O", 0.6945, 0.1244, 0.4274], ["Zn", 0.9666, 0.4587, 0.578], ["O", 0.7474, 0.7213, 0.6747], ["Zn", 0.198, 0.5424, 0.0711], ["Zn", 0.0035, 0.5223, 0.1863], ["Zn", 0.8871, 0.0374, 0.8878], ["O", 0.0926, 0.2013, 0.7438], ["O", 0.7433, 0.462, 0.0398], ["O", 0.839, 0.6713, 0.9067], ["Hf", 0.1751, 0.1508, 0.8832], ["O", 0.5215, 0.0568, 0.9365], ["O", 0.4285, 0.9059, 0.6914], ["O", 0.3064, 0.2241, 0.5917], ["O", 0.2485, 0.9593, 0.5408], ["O", 0.7891, 0.157, 0.8334], ["Zn", 0.052, 0.8856, 0.8043], ["Zn", 0.3994, 0.3944, 0.2437], ["Hf", 0.3589, 0.0587, 0.6412], ["O", 0.5924, 0.8826, 0.3192], ["Zn", 0.3176, 0.0856, 0.1582], ["O", 0.3041, 0.5731, 0.9476], ["Hf", 0.766, 0.3363, 0.9287], ["Zn", 0.1031, 0.6075, 0.731], ["Zn", 0.0149, 0.9994, 0.5553], ["O", 0.1016, 0.2755, 0.9713], ["O", 0.3495, 0.8264, 0.9356], ["O", 0.6366, 0.5142, 0.4985], ["Zn", 0.6889, 0.4032, 0.6281], ["Zn", 0.5945, 0.1154, 0.5695], ["Zn", 0.9175, 0.8234, 0.3884], ["O", 0.3682, 0.4651, 0.5665], ["Zn", 0.8117, 0.0047, 0.6577], ["O", 0.0386, 0.5355, 0.0187], ["Zn", 0.6355, 0.4456, 0.1674], ["Zn", 0.8289, 0.2098, 0.4877], ["Zn", 0.4424, 0.3234, 0.6228], ["O", 0.3153, 0.2714, 0.8911], ["Hf", 0.5689, 0.7537, 0.2101], ["Zn", 0.4742, 0.2667, 0.8393], ["O", 0.8568, 0.9053, 0.525], ["Zn", 0.3848, 0.5943, 0.6573], ["Zn", 0.5035, 0.7682, 0.9323], ["O", 0.0581, 0.8621, 0.6387], ["O", 0.3044, 0.0595, 0.3125], ["O", 0.4508, 0.4226, 0.7758]]}, "structure_after_r2scan": {"lattice_angstrom": [[11.802, -0.046, -0.137], [-0.046, 11.533, -0.284], [-0.137, -0.284, 12.127]], "sites_fractional": [["O", 0.4866, 0.4193, 0.1063], ["Zn", 0.8116, 0.5894, 0.7563], ["O", 0.2466, 0.686, 0.6989], ["O", 0.098, 0.3825, 0.5323], ["Zn", 0.4636, 0.8915, 0.4391], ["O", 0.6669, 0.0871, 0.1464], ["Zn", 0.9881, 0.6858, 0.97], ["Zn", 0.3046, 0.6596, 0.2978], ["Zn", 0.172, 0.3385, 0.2391], ["O", 0.2147, 0.891, 0.1763], ["Zn", 0.098, 0.7664, 0.1993], ["O", 0.7912, 0.7199, 0.4041], ["O", 0.4083, 0.6908, 0.1709], ["O", 0.069, 0.8305, 0.3477], ["Zn", 0.011, 0.2326, 0.0806], ["O", 0.4607, 0.3128, 0.3732], ["Zn", 0.7247, 0.6208, 0.0093], ["Zn", 0.1706, 0.3105, 0.6608], ["Zn", 0.0739, 0.237, 0.4294], ["O", 0.879, 0.9066, 0.7747], ["Zn", 0.2963, 0.437, 0.8461], ["O", 0.7034, 0.3439, 0.2837], ["Hf", 0.5716, 0.8253, 0.6885], ["O", 0.6089, 0.274, 0.9363], ["Zn", 0.9295, 0.2281, 0.7412], ["O", 0.9909, 0.079, 0.1418], ["Zn", 0.5623, 0.5352, 0.8157], ["O", 0.6129, 0.5921, 0.2505], ["Zn", 0.6233, 0.0884, 0.8138], ["O", 0.3472, 0.5144, 0.3524], ["O", 0.9996, 0.8153, 0.0815], ["O", 0.1539, 0.614, 0.2161], ["Zn", 0.3446, 0.8297, 0.1013], ["Zn", 0.5585, 0.1839, 0.064], ["O", 0.9501, 0.604, 0.66], ["Zn", 0.9612, 0.0624, 0.2999], ["Zn", 0.0449, 0.4175, 0.9003], ["Zn", 0.6281, 0.9619, 0.0198], ["Zn", 0.3715, 0.9938, 0.9131], ["O", 0.4237, 0.2007, 0.1472], ["Zn", 0.8519, 0.8619, 0.1311], ["Zn", 0.2547, 0.7111, 0.8704], ["O", 0.274, 0.0364, 0.7871], ["Zn", 0.6868, 0.0277, 0.2896], ["Zn", 0.4397, 0.5642, 0.0528], ["Zn", 0.7788, 0.8227, 0.8671], ["O", 0.2192, 0.284, 0.3731], ["O", 0.621, 0.8567, 0.8524], ["O", 0.0751, 0.0602, 0.4222], ["O", 0.8404, 0.9437, 0.2781], ["O", 0.5812, 0.799, 0.5201], ["Zn", 0.6104, 0.2588, 0.3889], ["O", 0.0206, 0.3541, 0.1965], ["O", 0.453, 0.0542, 0.497], ["O", 0.2459, 0.06, 0.0191], ["Zn", 0.0989, 0.9668, 0.066], ["O", 0.8431, 0.2531, 0.0579], ["Zn", 0.3559, 0.3017, 0.0433], ["Zn", 0.8226, 0.0959, 0.103], ["Zn", 0.358, 0.1859, 0.4147], ["Zn", 0.8637, 0.3264, 0.2413], ["Zn", 0.6908, 0.6636, 0.523], ["O", 0.5633, 0.6194, 0.9613], ["Zn", 0.7769, 0.635, 0.263], ["O", 0.0908, 0.7318, 0.856], ["O", 0.3281, 0.8084, 0.3828], ["O", 0.9058, 0.131, 0.6084], ["O", 0.5897, 0.284, 0.566], ["Zn", 0.2278, 0.8317, 0.6331], ["O", 0.8773, 0.5112, 0.2858], ["O", 0.9224, 0.2209, 0.356], ["O", 0.2646, 0.4011, 0.1358], ["Zn", 0.9026, 0.7796, 0.6349], ["Zn", 0.2499, 0.4291, 0.4599], ["O", 0.5068, 0.6696, 0.7327], ["O", 0.49, 0.1504, 0.7239], ["Zn", 0.4839, 0.4818, 0.4417], ["O", 0.9036, 0.3661, 0.8302], ["Hf", 0.2082, 0.9354, 0.3746], ["O", 0.1489, 0.4513, 0.7738], ["Zn", 0.7112, 0.8725, 0.4479], ["O", 0.7963, 0.9505, 0.0011], ["O", 0.7043, 0.4614, 0.7757], ["O", 0.527, 0.8529, 0.0831], ["O", 0.736, 0.7379, 0.1388], ["O", 0.6526, 0.9932, 0.6694], ["O", 0.048, 0.0188, 0.909], ["O", 0.8279, 0.378, 0.5325], ["Zn", 0.7658, 0.4562, 0.3997], ["O", 0.6929, 0.1186, 0.4294], ["Zn", 0.9641, 0.4603, 0.5749], ["O", 0.7431, 0.7216, 0.67], ["Zn", 0.1984, 0.5381, 0.0734], ["Zn", 0.005, 0.5216, 0.1863], ["Zn", 0.8848, 0.0402, 0.8914], ["O", 0.0933, 0.1941, 0.7411], ["O", 0.7459, 0.4628, 0.0423], ["O", 0.8339, 0.6725, 0.9031], ["Hf", 0.173, 0.1478, 0.8808], ["O", 0.5213, 0.0589, 0.9395], ["O", 0.4209, 0.8952, 0.6738], ["O", 0.3038, 0.2253, 0.5971], ["O", 0.2391, 0.9628, 0.5419], ["O", 0.786, 0.1555, 0.8331], ["Zn", 0.0481, 0.8837, 0.8038], ["Zn", 0.406, 0.3885, 0.2416], ["Hf", 0.3572, 0.0599, 0.6444], ["O", 0.5942, 0.8845, 0.3217], ["Zn", 0.3131, 0.0822, 0.1635], ["O", 0.3008, 0.5717, 0.9541], ["Hf", 0.7686, 0.3332, 0.9288], ["Zn", 0.0995, 0.6078, 0.7315], ["Zn", 0.022, 0.0045, 0.5622], ["O", 0.0999, 0.2777, 0.9664], ["O", 0.3514, 0.8271, 0.9387], ["O", 0.6373, 0.5105, 0.4932], ["Zn", 0.6892, 0.4047, 0.6228], ["Zn", 0.5948, 0.1138, 0.5706], ["Zn", 0.9172, 0.8291, 0.3862], ["O", 0.3727, 0.4686, 0.5646], ["Zn", 0.8122, 0.0058, 0.6597], ["O", 0.0363, 0.5369, 0.0231], ["Zn", 0.6399, 0.4401, 0.1647], ["Zn", 0.8312, 0.2053, 0.4849], ["Zn", 0.4416, 0.3269, 0.6268], ["O", 0.3152, 0.2693, 0.8924], ["Hf", 0.5729, 0.7538, 0.2074], ["Zn", 0.4748, 0.2679, 0.8433], ["O", 0.8587, 0.9047, 0.5262], ["Zn", 0.3786, 0.5972, 0.6631], ["Zn", 0.5058, 0.7689, 0.9259], ["O", 0.0603, 0.8651, 0.6434], ["O", 0.2982, 0.0625, 0.3141], ["O", 0.4435, 0.4201, 0.7758]]}, "run_times": ["r²SCAN and HSE06 on the channel's crystal in our DFT code (8 atoms): 44 s on 16 vCPUs (Intel Xeon).", "melt, quench and vibrations of the glass with PET-MAD, 6 runs (134 atoms): 1,139 to 3,505 s each on 4 vCPUs (AMD EPYC, Intel Xeon).", "r²SCAN relaxation of the glass in our DFT code, 6 runs (134 atoms): 157 to 312 s each on 16 vCPUs (AMD EPYC, Intel Xeon).", "levels of the glass in our DFT code, once with HSE06 and twice with dielectric-dependent PBE0, 6 runs (134 atoms): 590 to 1,061 s each on 16 vCPUs (AMD EPYC, Intel Xeon).", "melt and quench of the insulator on the channel with PET-MAD, 10 runs (268 atoms): 628 to 1,783 s each on 16 vCPUs (AMD EPYC, Intel Xeon).", "r²SCAN relaxation of the stack in our DFT code, 10 runs (268 atoms): 298 to 1,654 s each on 16 vCPUs (AMD EPYC, Intel Xeon)."]}